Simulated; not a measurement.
{"formula": "Rb2YbMgAs2", "space_group": "P-4m2", "property": "orbital make-up of the electronic states", "method": {"name": "r²SCAN+rVV10, with Löwdin's projections of the states", "program": "our DFT code", "known_error": "In our tests on 61 crystals, our DFT code and VASP agreed within 0.05 eV on a centre and 1 point on a share nine times in ten, but another choice of orbitals often changes a share by 10 to 60% of itself, and typically moves a centre by 0.1 eV, or by 0.3 for an early metal's d and 0.7 for a metal's p."}, "notes": ["Our DFT code projects the states on free atoms' orbitals, made orthogonal by Löwdin's method, and our own script averages over energy, so counts and shares are approximate.", "A shell's centre is the mean energy of the middle 80% of its filled states, over all its element's atoms, and its marks are the means around their 10% and 90% points. Its count includes its share of the bonds, so a formally empty shell has one too.", "Energies are from the valence-band top, and states are counted down to −12 eV, or −17 for Rb 4p, Yb 5d, As 4s and As 4p. A shell may have gaps between its marks, so its centre is a mean and needn't be a level. Weight in a distant band can pull a mark far out, and the centre too.", "The shares of the highest filled and the lowest empty state are means over any states that are degenerate with them. Those within 0.3 eV can differ, since a flatter band nearby can outweigh that state.", "The d shell of Yb is wide enough to take in part of the neighbours' states, so its weight in the filled states can be too high.", "These states are calculated without spin–orbit coupling, which would split Rb 4p and Yb 4f, and could mix or swap the make-up of the band edges.", "The remaining notes are on the crystal's structure and ground state.", "r²SCAN binds trivalent Yb too weakly, by about 0.6 eV for each Yb atom beyond its usual error, and divalent YbCl₂ by 0.4, in our tests against measurement.", "r²SCAN puts ytterbium's filled 4f states too high, so the real gap may be much wider than r²SCAN's.", "The ground state's two gaps alone don't show whether spin–orbit coupling has inverted the bands.", "With spin–orbit coupling a gap in r²SCAN+rVV10 is usually too narrow, unless the bands are inverted, so it needn't be nearer the real one than the gap without."], "caution": "Some of these results are doubtful; see the notes after them.", "values": {"filled_shells": {"Rb 4p": {"electrons_per_atom": 6.0, "centre_eV": -13.38, "lower_mark_eV": -13.6, "upper_mark_eV": -13.2}, "Yb 5d": {"electrons_per_atom": 2.0, "centre_eV": null, "lower_mark_eV": null, "upper_mark_eV": -2.1}, "Yb 4f": {"electrons_per_atom": 13.8, "centre_eV": -0.06, "lower_mark_eV": -0.1, "upper_mark_eV": 0.0}, "As 4s": {"electrons_per_atom": 1.6, "centre_eV": -10.82, "lower_mark_eV": -11.2, "upper_mark_eV": -9.9}, "As 4p": {"electrons_per_atom": 4.4, "centre_eV": -2.71, "lower_mark_eV": -4.0, "upper_mark_eV": -2.1}}, "shares_within_0.3_eV_of_the_valence_band_top_percent": {"Yb 4f": 98, "As 4p": 1, "the rest": 1}, "shares_within_0.3_eV_of_the_conduction_band_bottom_percent": {"Yb 4f": 35, "As 4s": 15, "As 4p": 5, "Yb 5d": 2, "the rest": 43}, "shares_of_the_highest_filled_state_percent": {"Yb 4f": 97, "As 4p": 2, "Yb 5d": 1}, "shares_of_the_lowest_empty_state_percent": {"Yb 4f": 61, "As 4s": 11, "the rest": 27}}, "structure": {"cell": {"a": 4.793, "c": 8.044}, "sites": [["Rb", "2g", 0, 0.5, 0.3657], ["Yb", "1a", 0, 0, 0], ["Mg", "1b", 0.5, 0.5, 0], ["As", "2g", 0, 0.5, 0.814]], "relaxed_in": "r²SCAN+rVV10", "starting_structure": "a calculated one from the Open Quantum Materials Database"}, "ground_state": {"method": "r²SCAN+rVV10", "program": "our DFT code", "energy_above_hull_meV_per_atom": 5, "magnetic_order": "none"}, "notes_on_the_results": {"notes": ["Part of Yb 5d lies far down, among the s bands, which pull its lower mark down to −11.0 eV, and can pull its centre too, which comes out at −4.38 eV, so neither is given as a value.", "The highest energy at which Rb 4p holds most of the states is −13.19 eV, and the next band begins 1.75 eV above that.", "The rest of the states lies in shells that aren't named, such as most elements' outer s, or in no orbital, as between the atoms. At the conduction-band bottom it is so large that the named shells are a poor description. Most metals' empty p shells aren't projected on, so their neighbours' counts and shares take in part of that weight."]}, "run_times": {"this_property": ["Our DFT code, r²SCAN+rVV10 single point with density of states (6 atoms, 144 k-points, 1,008-point k-mesh for the density of states): 20 s on 16 vCPUs (Intel Xeon)."]}}